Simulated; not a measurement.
{"formula": "FeTe", "space_group": "P4/nmm", "property": "magnetic order and moments", "units": {"net spin moment": "μB per formula unit", "spin moment of Fe": "μB"}, "notes": ["An atom's calculated moment is the spin within a sphere whose radius is about 0.4 of its shortest bond. That isn't what is measured: in an ionic crystal it leaves out part of the ion's spin, a tenth in one test. So no difference from a measured moment is worked out.", "A ground state's magnetic order is among collinear orders.", "A ground state's net spin moment is of the spins alone.", "A ground state's spin moment of Fe is of the spin within an atomic sphere.", "A hybrid's magnetic order is among a few collinear orders from r²SCAN's search.", "The starting structure is a calculated one from the Materials Project, with 4 atoms in the primitive cell.", "Real crystals have extra Fe between the layers, as in Fe₁.₀₅Te. It is left out here.", "The ground states with a U are in PBE+U (U = 3.5 eV on Fe).", "Each ground state has the lowest of a few collinear magnetic orders, which needn't be the real crystal's.", "A method without structure_from relaxed the crystal itself. Its time sums all of its runs on this crystal, with any search of magnetic orders. A method with structure_from starts from that ground state, whose runs its time leaves out, and so does one with relaxed_again_from, which then relaxes the crystal by its own method. Runs on elements and free atoms, which many crystals share, are mostly left out too. Machines differ, so like runs' times can differ severalfold. K-points are counted before symmetry."], "notes_on_several_methods": [{"methods": ["LDA", "AM05", "BLYP", "PBE", "PBEsol", "revPBE", "RPBE", "BEEF-vdW", "optB86b-vdW", "optB88-vdW", "PBE+D3", "rev-vdW-DF2", "revPBE+D3", "rVV10", "vdW-DF-cx", "vdW-DF2", "vdW-DF3-opt2", "MS2", "revTPSS"], "note": "The ground state's runs didn't search the filling of the open d or f shell, so a state of lower energy, perhaps with a gap, may have been missed."}], "caution": "Some of these results are doubtful; see the notes after them.", "calculated": {"the local density approximation": [{"method": "LDA", "program": "our DFT code", "qualified_as": {"net spin moment": "in its own antiferromagnetic order"}, "values": {"magnetic order": "antiferromagnetic", "net spin moment": 0.0, "spin moment of Fe": 1.28}, "vCPU_hours": 0.81, "longest_run": "Our DFT code, LDA single point (16 atoms, 128 k-points, spin-polarised, light settings): 29 s on 4 vCPUs (AMD EPYC)"}], "GGAs": [{"method": "AM05", "program": "VASP 6.6.1", "qualified_as": {"net spin moment": "in its own antiferromagnetic order"}, "values": {"magnetic order": "antiferromagnetic", "net spin moment": 0.0, "spin moment of Fe": 1.65}}, {"method": "BLYP", "program": "our DFT code", "qualified_as": {"net spin moment": "in its own antiferromagnetic order"}, "caution": "Some of these results are doubtful; see the notes after them.", "values": {"magnetic order": "antiferromagnetic", "net spin moment": 0.0, "spin moment of Fe": 2.49}, "vCPU_hours": 3.5, "longest_run": "Our DFT code, BLYP relaxation (16 atoms, 60 k-points, spin-polarised, 18 steps): 1.8 min on 16 vCPUs (AMD EPYC)", "notes_on_the_results": {"notes": ["Its relaxation moved far from the starting structure, so its bonding may differ from the real crystal's."]}}, {"method": "PBE", "program": "our DFT code", "qualified_as": {"net spin moment": "in its own antiferromagnetic order"}, "values": {"magnetic order": "antiferromagnetic", "net spin moment": 0.0, "spin moment of Fe": 2.37}, "vCPU_hours": 1.5, "longest_run": "Our DFT code, PBE single point with band energies (8 atoms, 448 k-points, bands at 337 k-points, spin-polarised): 23 s on 16 vCPUs (AMD EPYC)"}, {"method": "PBEsol", "program": "our DFT code", "values": {"magnetic order": "ferromagnetic", "net spin moment": 1.91, "spin moment of Fe": 1.92}, "vCPU_hours": 0.53, "longest_run": "Our DFT code, PBEsol relaxation (8 atoms, 504 k-points, spin-polarised, 6 steps): 24 s on 16 vCPUs (AMD EPYC)"}, {"method": "revPBE", "program": "our DFT code", "qualified_as": {"net spin moment": "in its own antiferromagnetic order"}, "caution": "Some of these results are doubtful; see the notes after them.", "values": {"magnetic order": "antiferromagnetic", "net spin moment": 0.0, "spin moment of Fe": 2.55}, "vCPU_hours": 2.4, "longest_run": "Our DFT code, revPBE relaxation (8 atoms, 330 k-points, spin-polarised, 12 steps): 59 s on 16 vCPUs (AMD EPYC)"}, {"method": "RPBE", "program": "our DFT code", "qualified_as": {"net spin moment": "in its own antiferromagnetic order"}, "caution": "Some of these results are doubtful; see the notes after them.", "values": {"magnetic order": "antiferromagnetic", "net spin moment": 0.0, "spin moment of Fe": 2.61}, "vCPU_hours": 2.3, "longest_run": "Our DFT code, RPBE relaxation (8 atoms, 150 k-points, spin-polarised, 22 steps): 74 s on 16 vCPUs (Intel Xeon)"}], "GGAs with dispersion forces": [{"method": "BEEF-vdW", "program": "VASP 6.6.1", "qualified_as": {"net spin moment": "in its own antiferromagnetic order"}, "values": {"magnetic order": "antiferromagnetic", "net spin moment": 0.0, "spin moment of Fe": 2.61}}, {"method": "optB86b-vdW", "program": "VASP 6.6.1", "qualified_as": {"net spin moment": "in its own antiferromagnetic order"}, "values": {"magnetic order": "antiferromagnetic", "net spin moment": 0.0, "spin moment of Fe": 2.24}}, {"method": "optB88-vdW", "program": "VASP 6.6.1", "qualified_as": {"net spin moment": "in its own antiferromagnetic order"}, "values": {"magnetic order": "antiferromagnetic", "net spin moment": 0.0, "spin moment of Fe": 2.32}}, {"method": "PBE+D3", "program": "our DFT code", "values": {"magnetic order": "ferromagnetic", "net spin moment": 1.98, "spin moment of Fe": 2.01}, "vCPU_hours": 1.3, "longest_run": "Our DFT code, PBE+D3 relaxation (8 atoms, 512 k-points, spin-polarised, 5 steps): 57 s on 16 vCPUs (Intel Xeon)"}, {"method": "rev-vdW-DF2", "program": "VASP 6.6.1", "values": {"magnetic order": "ferromagnetic", "net spin moment": 2.03, "spin moment of Fe": 2.06}}, {"method": "revPBE+D3", "program": "our DFT code", "values": {"magnetic order": "ferromagnetic", "net spin moment": 2.02, "spin moment of Fe": 2.06}, "vCPU_hours": 1.1, "longest_run": "Our DFT code, revPBE+D3 relaxation (8 atoms, 2,048 k-points, spin-polarised, 5 steps): 45 s on 16 vCPUs (AMD EPYC)"}, {"method": "rVV10", "program": "VASP 6.6.1", "qualified_as": {"net spin moment": "in its own antiferromagnetic order"}, "values": {"magnetic order": "antiferromagnetic", "net spin moment": 0.0, "spin moment of Fe": 2.28}}, {"method": "vdW-DF-cx", "program": "VASP 6.6.1", "qualified_as": {"magnetic order": "undecided"}, "values": {"magnetic order": "ferromagnetic", "net spin moment": 2.07, "spin moment of Fe": 2.09}}, {"method": "vdW-DF2", "program": "VASP 6.6.1", "qualified_as": {"net spin moment": "in its own antiferromagnetic order"}, "values": {"magnetic order": "antiferromagnetic", "net spin moment": 0.0, "spin moment of Fe": 2.6}}, {"method": "vdW-DF3-opt2", "program": "VASP 6.6.1", "values": {"magnetic order": "ferromagnetic", "net spin moment": 2.0, "spin moment of Fe": 2.03}}], "meta-GGAs": [{"method": "LAK", "program": "VASP 6.6.1", "qualified_as": {"net spin moment": "in its own antiferromagnetic order"}, "values": {"magnetic order": "antiferromagnetic", "net spin moment": 0.0, "spin moment of Fe": 3.26}}, {"method": "MS2", "program": "VASP 6.6.1", "qualified_as": {"magnetic order": "undecided"}, "notes": ["In our tests on magnetic metals, MS2's runs in VASP on one structure settled in states up to 0.17 eV per atom apart."], "values": {"magnetic order": "ferromagnetic", "net spin moment": 1.95, "spin moment of Fe": 1.96}}, {"method": "revTPSS", "program": "VASP 6.6.1", "qualified_as": {"magnetic order": "undecided"}, "values": {"magnetic order": "ferromagnetic", "net spin moment": 1.99, "spin moment of Fe": 2.02}}, {"method": "r²SCAN", "program": "our DFT code", "qualified_as": {"net spin moment": "in its own antiferromagnetic order"}, "caution": "Some of these results are doubtful; see the notes after them.", "values": {"magnetic order": "antiferromagnetic", "net spin moment": 0.0, "spin moment of Fe": 3.1}, "vCPU_hours": 2.5, "longest_run": "Our DFT code, r²SCAN relaxation (16 atoms, 108 k-points, spin-polarised, 11 steps): 78 s on 16 vCPUs (Intel Xeon)"}, {"method": "r²SCAN", "program": "VASP 6.6.1", "qualified_as": {"net spin moment": "in its own antiferromagnetic order"}, "caution": "Some of these results are doubtful; see the notes after them.", "values": {"magnetic order": "antiferromagnetic", "net spin moment": 0.0, "spin moment of Fe": 3.09}}, {"method": "r²SCAN+D3", "program": "our DFT code", "qualified_as": {"net spin moment": "in its own antiferromagnetic order"}, "caution": "Some of these results are doubtful; see the notes after them.", "values": {"magnetic order": "antiferromagnetic", "net spin moment": 0.0, "spin moment of Fe": 3.07}, "vCPU_hours": 3.1, "longest_run": "Our DFT code, r²SCAN+D3 relaxation (8 atoms, 200 k-points, spin-polarised, 25 steps): 3.4 min on 16 vCPUs (AMD EPYC)", "notes_on_the_results": {"notes": ["D3's coefficients change steeply with this crystal's size, which may have given it a false cell, energy, modulus or magnetic order."]}}, {"method": "r²SCAN+D4", "program": "our DFT code", "qualified_as": {"net spin moment": "in its own antiferromagnetic order"}, "values": {"magnetic order": "antiferromagnetic", "net spin moment": 0.0, "spin moment of Fe": 3.08}, "vCPU_hours": 2.4, "longest_run": "Our DFT code, r²SCAN+D4 relaxation (8 atoms, 200 k-points, spin-polarised, 12 steps): 2.0 min on 16 vCPUs (AMD EPYC)"}, {"method": "r²SCAN+rVV10", "program": "our DFT code", "qualified_as": {"net spin moment": "in its own antiferromagnetic order"}, "values": {"magnetic order": "antiferromagnetic", "net spin moment": 0.0, "spin moment of Fe": 3.06}, "vCPU_hours": 1.8, "H100_GPU_hours": 0.01, "longest_run": "Our DFT code, r²SCAN+rVV10 relaxation (8 atoms, 200 k-points, spin-polarised, 9 steps): 79 s on 4 vCPUs (Intel Xeon 6975P-C)"}], "functionals with a Hubbard U": [{"method": "PBE+U", "program": "our DFT code", "qualified_as": {"net spin moment": "in its own antiferromagnetic order"}, "caution": "Some of these results are doubtful; see the notes after them.", "values": {"magnetic order": "antiferromagnetic", "net spin moment": 0.0, "spin moment of Fe": 3.39}, "vCPU_hours": 2.1, "longest_run": "Our DFT code, PBE+U relaxation (8 atoms, 72 k-points, spin-polarised, 13 steps): 3.5 min on 4 vCPUs (AMD EPYC)"}], "hybrid functionals": [{"method": "B3LYP", "program": "our DFT code", "qualified_as": {"magnetic order": "its energy against the other sort of order wasn't established", "net spin moment": "in its own antiferromagnetic order"}, "caution": "Some of these results are doubtful; see the notes after them.", "values": {"magnetic order": "antiferromagnetic", "net spin moment": 0.0, "spin moment of Fe": 3.3}, "vCPU_hours": 33, "longest_run": "Our DFT code, B3LYP relaxation (4 atoms, 128 k-points, spin-polarised, 22 steps): 72 min on 16 vCPUs (AMD EPYC)"}, {"method": "HSE06+D3", "program": "our DFT code", "qualified_as": {"magnetic order": "its energy against the other sort of order wasn't established", "net spin moment": "in its own antiferromagnetic order"}, "caution": "Some of these results are doubtful; see the notes after them.", "values": {"magnetic order": "antiferromagnetic", "net spin moment": 0.0, "spin moment of Fe": 3.3}, "vCPU_hours": 17, "H100_GPU_hours": 0.0074, "longest_run": "Our DFT code, HSE06+D3 relaxation (8 atoms, 64 k-points, spin-polarised, 12 steps): 28 min on 16 vCPUs (Intel Xeon)", "notes_on_the_results": {"notes": ["D3's coefficients change steeply with this crystal's size, which may have given it a false cell, energy, modulus or magnetic order."]}}, {"method": "HSEsol", "program": "our DFT code", "qualified_as": {"magnetic order": "its energy against the other sort of order wasn't established", "net spin moment": "in its own antiferromagnetic order"}, "caution": "Some of these results are doubtful; see the notes after them.", "values": {"magnetic order": "antiferromagnetic", "net spin moment": 0.0, "spin moment of Fe": 3.33}, "vCPU_hours": 17, "longest_run": "Our DFT code, HSEsol relaxation (8 atoms, 64 k-points, spin-polarised, 7 steps): 36 min on 16 vCPUs (AMD EPYC)", "notes_on_the_results": {"notes": ["Its relaxed structure has space group Cmme, to within 0.1 Å."]}}, {"method": "PBE0", "program": "our DFT code", "qualified_as": {"magnetic order": "its energy against the other sort of order wasn't established", "net spin moment": "in its own antiferromagnetic order"}, "caution": "Some of these results are doubtful; see the notes after them.", "values": {"magnetic order": "antiferromagnetic", "net spin moment": 0.0, "spin moment of Fe": 3.43}, "vCPU_hours": 27, "longest_run": "Our DFT code, PBE0 relaxation (8 atoms, 64 k-points, spin-polarised, 12 steps): 67 min on 16 vCPUs (AMD EPYC)", "notes_on_the_results": {"notes": ["Its relaxed structure has space group Aem2."]}}, {"method": "r²SCAN0", "program": "our DFT code", "qualified_as": {"magnetic order": "its energy against the other sort of order wasn't established", "net spin moment": "in its own antiferromagnetic order"}, "caution": "Some of these results are doubtful; see the notes after them.", "values": {"magnetic order": "antiferromagnetic", "net spin moment": 0.0, "spin moment of Fe": 3.54}, "vCPU_hours": 31, "longest_run": "Our DFT code, r²SCAN0 relaxation (8 atoms, 64 k-points, spin-polarised, 11 steps): 58 min on 16 vCPUs (AMD EPYC)", "notes_on_the_results": {"notes": ["Its relaxed structure has space group Aem2."]}}, {"method": "r²SCANh", "program": "our DFT code", "qualified_as": {"magnetic order": "its energy against the other sort of order wasn't established", "net spin moment": "in its own antiferromagnetic order"}, "caution": "Some of these results are doubtful; see the notes after them.", "values": {"magnetic order": "antiferromagnetic", "net spin moment": 0.0, "spin moment of Fe": 3.29}, "vCPU_hours": 7.4, "longest_run": "Our DFT code, r²SCANh relaxation (4 atoms, 128 k-points, spin-polarised, 6 steps): 8.2 min on 16 vCPUs (AMD EPYC)"}]}, "without_a_value": [{"methods": ["SCAN in VASP"], "why": "Our set-up doesn't run it."}, {"methods": ["OFR2 in VASP"], "why": "It gave no result. The electrons did not reach self-consistency."}], "notes_on_the_results": {"notes_on_several_methods": [{"methods": ["BLYP", "revPBE", "RPBE", "r²SCAN", "PBE+U", "B3LYP", "HSEsol", "PBE0", "r²SCAN0", "r²SCANh"], "note": "Its layers, chains or molecules are all but unbound in this functional, so its volume probably depends on where the relaxation stopped."}, {"methods": ["PBE", "revPBE", "RPBE", "BEEF-vdW", "vdW-DF2"], "note": "Its relaxed structure has space group P2_1/m."}, {"methods": ["LAK", "r²SCAN", "r²SCAN+D3", "r²SCAN+D4", "r²SCAN+rVV10", "B3LYP", "HSE06+D3", "r²SCANh"], "note": "Its relaxed structure has space group Cmme."}]}}